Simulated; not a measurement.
{"formula": "Li3CrH7", "space_group": "Cm", "property": "magnetic ground state among collinear orders", "method": {"name": "r²SCAN", "program": "dft", "known_error": "On insulators without a U in our tests, it told rightly whether a magnet has a net moment or is an antiferromagnet in 124 of 135, missed measured ordered moments by 0.4 μB on average, and gave an order to 9 of 22 that really have none. Its competing phases and elements may have used any of our builds. Put on one zero, their energies agreed within 0.13 meV per atom in nine of ten, but about one magnetic run in fifty ended in another state."}, "notes": ["The moments are spins alone, and a site's is that within a sphere whose radius is about 0.4 of its atom's shortest bond.", "A label such as H4 counts that element's sites, in the structure's order."], "caution": "Some of these results are doubtful; see the notes after them.", "values": {"magnetic_order": "antiferromagnetic", "kind_of_order_is_decided_in_this_method": true, "net_moment_μB_per_formula_unit": 0.0, "site_moments_μB": {"Cr": [1.45, -1.45], "H4": [0.03, -0.03]}, "list_of_orders": [{"order": "the ground state's order (spins opposed in all of the Cr–Cr pairs at 4.66 Å and none at 4.98 Å)", "energy_meV_per_magnetic_atom": -11.1}, {"order": "spins opposed in half of the Cr–Cr pairs at 4.66 Å and none at 4.98 Å", "energy_meV_per_magnetic_atom": -4.1}, {"order": "spins opposed in half of the Cr–Cr pairs at 4.66 Å and all at 4.98 Å", "energy_meV_per_magnetic_atom": -1.6}, {"order": "spins opposed in all of the Cr–Cr pairs at 4.66 Å and all at 4.98 Å", "energy_meV_per_magnetic_atom": -1.5}, {"order": "parallel spins", "energy_meV_per_magnetic_atom": 0}]}, "structure": {"cell": {"a": 6.567, "b": 6.616, "c": 4.985, "beta": 128.01}, "sites": [["Li", "2a", 0, 0, 0], ["Li", "4b", 0.012, 0.2749, 0.4625], ["Cr", "2a", 0.456, 0, 0.9056], ["H", "2a", 0.1637, 0, 0.5167], ["H", "2a", 0.3199, 0, 0.1041], ["H", "2a", 0.6334, 0, 0.764], ["H", "4b", 0.1698, 0.3564, 0.2258], ["H", "4b", 0.3933, 0.2368, 0.778]], "relaxed_in": "r²SCAN", "starting_structure": "a calculated one from the Alexandria database"}, "ground_state": {"method": "r²SCAN", "program": "dft", "energy_above_hull_meV_per_atom": 49}, "notes_on_the_results": {"notes": ["By their coarse meshes of k-points, the list's energies can be several meV off.", "Spins are opposed in all of the Cr–Cr pairs at 4.66 Å and in none at 4.98 Å. The spins form alternating (010) layers, 3.3 Å apart.", "This is the lowest state found from seven collinear starts. The list's distances and energies, per Cr, are from rougher runs with fewer k-points, on the structure relaxed from parallel spins. With the full k-points, and relaxed only where that promised a gain, this state lies 11.1 meV per Cr below parallel spins. Relaxing this order promised next to no gain, so its structure is the one to which the parallel start relaxed. The list leaves out further states, from +0.8 up.", "Without a U, the gap in r²SCAN of a compound with moments on an open d shell can be several times too narrow."]}}